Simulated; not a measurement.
{"formula": "Rb2MnTe2", "space_group": "Ibam", "property": "magnetic ordering temperature, exchange couplings and magnons", "method": {"name": "r²SCAN linear response, with a classical Monte Carlo", "program": "The DFT code and UppASD 6.0.2", "known_error": "On insulators it came within a fifth of the measured ordering temperature for 10 of 16 in our first test, but within a quarter for only 3 of 11 in a second, where it gave 0.5 to 5 times the measured one."}, "notes": ["The spins are turned slightly, with all the electrons free to relax, and the energy is mapped on E = −Σ J e·e over pairs of unit vectors, so a positive J favours parallel spins.", "The response is on a k-mesh of 48 points, with 112 empty bands and a smearing of 0.05 eV.", "The Curie–Weiss temperature is much rougher than an ordering temperature, and can have the wrong sign where couplings compete.", "A coupling's neighbours are the number of such pairs that an atom of its first site has, on average.", "With the same couplings, quantum spins S would have mean-field and Curie–Weiss temperatures (S + 1)/S times as large as these classical ones.", "For Cr, Mn, Fe and Ni, r²SCAN's couplings are about 1.1 to 1.7 times too strong (judging by Alaei et al., arXiv:2504.15764). Classical spins order too low, which partly hides that in the temperature.", "The values leave out spin–orbit coupling.", "The remaining notes are on the crystal's structure and ground state.", "Without a U, the gap in r²SCAN+rVV10 of a compound with moments on an open d shell can be several times too narrow.", "With spin–orbit coupling a gap in r²SCAN+rVV10 is usually too narrow, so it needn't be nearer the real one than the gap without.", "r²SCAN+rVV10 can choose the wrong magnetic order, or give one to a crystal that really has none."], "caution": "Some of these results are doubtful; see the notes after them.", "structure": {"cell": {"a": 7.63, "b": 14.612, "c": 6.951}, "sites": [["Rb", "8j", 0.173, 0.3558, 0], ["Mn", "4a", 0, 0, 0.25], ["Te", "8j", 0.1921, 0.105, 0]], "relaxed_in": "r²SCAN+rVV10", "starting_structure": "a measured one from the Crystallography Open Database"}, "values": {"neel_temperature_K": null, "mean_field_temperature_K": 443, "curie_weiss_temperature_K": -460, "model_keeps_the_order": true, "magnon_bandwidth_meV": 46, "fastest_magnon_speed_km_per_s": 24, "mean_spins_with_what_they_induce_μB": {"Mn": 4.88}, "chief_couplings": [{"pair": "Mn–Mn", "distance_Å": 3.48, "neighbours": 2, "spins": "opposed", "J_meV": -58.2}, {"pair": "Mn–Mn", "distance_Å": 6.95, "neighbours": 2, "spins": "parallel", "J_meV": -1.0}, {"pair": "Mn–Mn", "distance_Å": 8.24, "neighbours": 4, "spins": "opposed", "J_meV": -0.03}]}, "ground_state": {"method": "r²SCAN+rVV10", "program": "dft", "energy_above_hull_meV_per_atom": 0, "magnetic_order": "antiferromagnetic"}, "notes_on_the_results": {"notes": ["In this calculation it is an insulator.", "All of one atom's couplings add up to: Mn +114 meV. In such a sum each counts as positive where it favours this order. The model fades them out between 7 and 14 Å, and each sum is of the faded ones, though the chief couplings are given whole. In the model, parallel spins lie 117 meV per spin above this order, with the structure held.", "This order isn't quite stable in the model, but cooling it in UppASD finds nothing that is lower by a thousandth of its energy.", "In a classical Monte Carlo (UppASD) it orders at 16 K, against 443 K in mean field. Its couplings of over a twentieth of the strongest join the spins only into chains. The Monte Carlo's figure then rests on what little holds the order together, and on the shape of the sample that was simulated, so it isn't given as a value. Whether and where the real crystal orders would also depend on quantum fluctuations and on the anisotropy, which is left out.", "The magnons are from linear spin-wave theory without anisotropy. The long waves' speed in the slowest direction couldn't be settled."]}, "run_times": {"this_property": ["r²SCAN single point (10 atoms, 48 k-points, spin-polarised, light settings): 21 s on 4 vCPUs (AMD EPYC).", "r²SCAN single point with exchange couplings (10 atoms, 48 k-points, spin-polarised): 99 s on 16 vCPUs (AMD EPYC).", "UppASD, classical Heisenberg Monte Carlo temperature scan with the model's ground state and spin waves (2 spins and 54 couplings per cell, supercells of some thousands of spins): 27 s on 16 vCPUs (AMD EPYC).", "Together these used 35 vCPU-minutes."]}}